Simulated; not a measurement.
{"formula": "Ti2Mn4Ga3C3", "space_group": "C2/c", "property": "relaxed structure and formation energy", "method": {"name": "r²SCAN", "program": "dft", "known_error": "On magnetic metals in our tests, it missed measured formation enthalpies by 0.08 eV per atom and volumes by 2% on average. Its competing phases and elements may have used any of our builds. Put on one zero, their energies agreed within 0.13 meV per atom in nine of ten, but about one magnetic run in fifty ended in another state."}, "notes": ["A learned potential took the relaxation's first steps, and DFT finished it. No distortion of lower symmetry was looked for, except any that an order of spins or orbitals brings, so the crystal may be unstable against one.", "The hull is built from a list of measured and predicted phases of these elements, in the same method. Most of those were relaxed by a learned potential and then loosely by DFT, which in a few left the potential's cell as it was.", "In our tests the cohesive energies of 22 transition metals missed by 0.4 eV per atom on average, and a compound carries its elements' errors in proportion.", "The states at the Fermi level are averaged over about 0.1 eV.", "A label such as Mn1 counts that element's sites, in the structure's order.", "Our list of phases has no other structure of this formula, so none was compared.", "r²SCAN can give a metal moments that are too large, or that the real one lacks, and can choose the wrong order."], "structure": {"cell": {"a": 8.903, "b": 5.121, "c": 12.998, "beta": 103.2}, "sites": [["Ti", "8f", 0.0507, 0.0829, 0.904], ["Mn", "8f", 0.1115, 0.415, 0.0833], ["Mn", "8f", 0.2228, 0.4179, 0.4167], ["Ga", "4e", 0, 0.5342, 0.25], ["Ga", "8f", 0.1916, 0.1077, 0.2506], ["C", "4c", 0.25, 0.25, 0], ["C", "8f", 0.0839, 0.2515, 0.5]], "relaxed_in": "r²SCAN", "before_relaxation": {"source": "a calculated one from the Open Quantum Materials Database", "space_group": "C2/c", "cell": {"a": 8.828, "b": 5.094, "c": 12.686, "beta": 103.45}, "sites": [["Ti", "8f", 0.0491, 0.0827, 0.8981], ["Mn", "8f", 0.1088, 0.4139, 0.0771], ["Mn", "8f", 0.2258, 0.4178, 0.4229], ["Ga", "4e", 0, 0.505, 0.25], ["Ga", "8f", 0.2052, 0.1218, 0.2494], ["C", "4c", 0.25, 0.25, 0], ["C", "8f", 0.085, 0.2549, 0.5001]]}}, "values": {"formation_energy_eV_per_atom": -0.385, "energy_above_hull_meV_per_atom": 78, "cohesive_energy_eV_per_atom": 4.86, "band_gap_eV": 0.0, "states_at_fermi_level_per_eV_per_atom": 0.44, "unenhanced_sommerfeld_coefficient_mJ_per_K2_per_mol_of_atoms": 1.04, "density_g_per_cm3": 6.45, "volume_Å3_per_atom": 12.02, "magnetic_order": "ferromagnetic", "kind_of_order_is_decided_in_this_method": true, "net_moment_μB_per_formula_unit": 10.25, "dimensions_of_bonding": 3, "is_polar": false, "nearest_neighbours_Å": {"Mn–C": 2.0, "Ti–C": 2.1, "Mn–Ga": 2.64}, "neighbours": {"Ti": "3 C at 2.10 Å, 3 Ga (2 at 2.76 and 1 at 2.77 Å), 8 Mn at 2.84 to 2.97 Å and 1 Ti at 2.97 Å", "Mn1 and Mn2": "3 C at 2.00 to 2.01 Å, 3 Ga at 2.64 to 2.65 Å, 5 Mn at 2.72 to 2.98 Å and 4 Ti at 2.84 to 2.97 Å", "Ga1 and Ga2": "4 Mn at 2.64 to 2.65 Å, 2 Ti at 2.76 to 2.77 Å and 4 Ga at 2.76 to 2.77 Å", "C1 and C2": "4 Mn at 2.00 to 2.01 Å and 2 Ti at 2.10 Å [CMn₄Ti₂ octahedron, angles 85 to 96°]"}, "lowest_mixture_of_other_formulas": [{"formula": "TiC", "space_group": "Fm-3m", "share_of_atoms": 0.333, "formation_energy_eV_per_atom": -0.98, "structure_is_from": "the Materials Project"}, {"formula": "MnGa", "space_group": "P4/mmm", "share_of_atoms": 0.333, "formation_energy_eV_per_atom": -0.236, "structure_is_from": "the Materials Project"}, {"formula": "Mn2GaC", "space_group": "P6_3/mmc", "share_of_atoms": 0.333, "formation_energy_eV_per_atom": -0.173, "structure_is_by_analogy": true}], "energy_above_that_mixture_meV_per_atom": 78}, "notes_on_the_results": {"notes": ["Through its 3 C, Ti shares edges with 1 Ti and 2 Mn, and corners with 1 Ti (Ti–C–Ti 180°) and 8 Mn. Through its 3 C, each Mn shares edges with 1 Ti and 2 Mn, and corners with 4 Ti and 5 Mn (Mn–C–Mn 95 to 180°). That count leaves out Ga.", "The formation energy is relative to ω-Ti (lower in r²SCAN than its usual form), antiferromagnetic δ-Mn (lower in r²SCAN than its usual form), α-Ga and graphite."]}, "run_times": {"relaxation_and_ground_state": ["The learned potential PET-OMat, first guess at the structure, which DFT may not use (24 atoms): 18 s on 4 vCPUs (AMD EPYC).", "r²SCAN single point (24 atoms, 36 k-points, spin-polarised): 45 s on 4 vCPUs (Intel Xeon).", "r²SCAN single point, 29 runs: from 11 s (24 atoms, 120 k-points, spin-polarised, light settings) to 58 s (48 atoms, 60 k-points, spin-polarised, light settings) on 16 vCPUs, summing to 14 min.", "r²SCAN relaxation, 6 runs: from 18 s (24 atoms, 144 k-points, 7 steps) to 98 s (48 atoms, 72 k-points, spin-polarised, 7 steps) on 16 vCPUs (AMD EPYC), summing to 6.1 min.", "r²SCAN single point with band energies (24 atoms, 300 k-points, bands at 234 k-points, spin-polarised): 2.1 min on 16 vCPUs (Intel Xeon).", "Together these used 6.0 vCPU-hours."]}}